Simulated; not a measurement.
{"material": "amorphous SiO₂/largely crystalline HfO₂ with an oxide layer of 50% Be and 50% Mg", "family": "dipole layers between amorphous silica and largely crystalline hafnia", "design": {"dopant": "Mg", "codopant": "Be", "share": 50}, "added_cations_1e14_per_cm2": {"Be": 3.63, "Mg": 3.63}, "method": "Learned potentials made this structure. NEP89 quenched the two films, and PET-MAD relaxed them, and then, with every mass set to 25 u, melted the middle of the stack at 5000 K, held it at 3200 K for 4.5 ps, cooled it to 1400 K in 9 ps and then to 100 K, and relaxed it. r²SCAN at 500 eV (PAW, Γ point, dipole correction) then relaxed it for up to 12 steps, towards 0.12 eV/Å. Atoms tagged 0 stayed where the potentials put them, and those tagged 2 moved as one body. The undoped stacks' and crystalline oxides' values were calculated beforehand in the DFT code, with the same PAW files. A threshold shift is the vacuum step of a blank, which is the same stack with a layer of HfO₂, less this stack's.", "check_against_measurements": "This method missed its check: for six elements, differences between mean shifts were 0.32 V off, where 0.25 was allowed and predicting no change gives 0.44. That supports a large change's direction, and not its size. The other quantities are unchecked. No measured shift was compared for Be.", "limits": "There is no silicon channel, gate metal or fixed charge, and the layer was put at the interface by hand. The potentials have no explicit long-range electrostatics. PET-MAD's energies favour large dipoles more than r²SCAN's do, so it probably exaggerates differences between layers. The slab's free faces can set its gap. The melt's height is fixed by an assumed volume for each oxide, which the added thickness mostly repeats.", "note": "This is one small glass. Its step scatters from glass to glass by 0.6 to 1.2 V, depending on the layer, so only the mean of many is a prediction. A state's shares are as the DFT code divides it among the atoms, and another division would give other shares.", "zero_of_the_shifts": "The blank only adds HfO₂ to HfO₂, which should shift nothing, yet its vacuum step lies 0.26 ± 0.05 V from that of the stack with no layer, for an unknown cause. So the zero of these shifts is unsure by about that much, and those from the blank were mostly more negative than the measured ones. This layer's mean shift is negative from the blank and positive from the stack with no layer, so the calculation doesn't show which way it moves a threshold.", "threshold_shift_of_all_cells_V": {"mean": -0.134, "standard_error": 0.073, "cells": 125, "mean_from_the_stack_with_no_layer": 0.137}, "r2SCAN": {"vacuum_step_hafnia_less_silica_eV": -2.167, "slab_gap_eV": 3.509, "highest_filled_state_shares": {"O": 0.94, "Si": 0.04, "Hf": 0.01, "Mg": 0.02, "Be": 0.0}, "lowest_empty_state_shares": {"O": 0.39, "Si": 0.0, "Hf": 0.61, "Mg": 0.0, "Be": 0.0}, "threshold_shift_V": 0.801, "largest_force_left_eV_per_angstrom": 0.098, "dopants": {"Be": {"effective_coordination_number": 3.37, "oxygen_bond_angstrom": 1.585, "share_of_its_oxygens_on_Si": 0.64, "share_of_its_oxygens_on_Hf": 0.36}, "Mg": {"effective_coordination_number": 4.42, "oxygen_bond_angstrom": 2.02, "share_of_its_oxygens_on_Si": 0.88, "share_of_its_oxygens_on_Hf": 0.35}}, "Si_O_Si_bridges": 39, "oxygens_on_one_Si": 18, "O_O_bonds": 0}, "structure_from_the_learned_potentials": {"cell_angstrom": [10.5, 10.5, 28.0], "elements": "O O O O O Si Si O Si Si Si Si O O O O O O Si O O O Si O Si Si O Si Si O O O O O O Si O O O O Si O O O O Si Si Si O O O Si Si Si O O O O O O O Si O O O Si O O Si Si O O Hf O O O Hf Hf O O O O Hf O O Hf O O Hf O Hf O O O Hf O O O O O Hf Hf O O O O O O O Hf O O O O O O O Hf Hf Hf Hf O O O O O Hf O O Hf Hf O O Hf Hf O O Hf Hf O Hf Hf O O Mg Be Be O O O Be Mg O Mg Be O O O O Mg", "tags": "0001110111010010110000111011001110100011000101001010110000100111100011111221121121211121112222111222211222222112111211222111222222121121121112211111111111111111", "positions_angstrom": [[0.65, 7.372, 8.705], [7.923, 1.244, 8.934], [8.606, 9.774, 5.921], [8.998, 0.672, 16.769], [0.396, 9.486, 10.524], [7.63, 6.963, 10.095], [7.054, 9.508, 6.364], [8.224, 5.671, 11.084], [7.834, 2.842, 9.245], [7.473, 5.278, 12.489], [3.577, 5.791, 7.296], [1.084, 7.211, 13.384], [9.646, 9.429, 8.229], [1.666, 3.479, 5.369], [6.29, 7.434, 10.733], [0.365, 2.667, 7.467], [10.213, 3.381, 12.4], [3.412, 5.173, 11.483], [6.63, 6.561, 7.099], [2.725, 1.775, 6.991], [2.504, 6.864, 6.697], [7.392, 6.573, 8.544], [3.276, 9.027, 12.267], [1.526, 1.375, 11.453], [5.064, 2.422, 10.373], [6.426, 0.661, 8.671], [5.438, 0.86, 9.946], [8.833, 2.681, 12.023], [10.016, 9.482, 6.661], [9.395, 3.806, 5.596], [8.891, 3.066, 10.424], [8.954, 7.856, 10.147], [4.029, 4.517, 14.223], [0.58, 0.2, 6.478], [8.05, 8.962, 12.809], [1.262, 1.297, 7.48], [8.175, 3.65, 7.909], [7.003, 2.709, 5.67], [6.377, 3.269, 9.849], [3.742, 3.156, 9.737], [0.353, 3.848, 6.32], [1.536, 0.612, 8.909], [5.041, 6.431, 7.388], [4.858, 2.417, 11.956], [3.737, 4.37, 6.55], [2.929, 4.776, 13.048], [5.783, 1.675, 5.979], [3.136, 2.977, 5.985], [8.467, 1.167, 12.367], [4.432, 2.27, 5.252], [4.28, 7.823, 12.311], [7.929, 3.869, 6.323], [2.835, 4.493, 10.076], [1.588, 0.102, 10.449], [6.676, 9.743, 7.937], [6.801, 7.912, 6.194], [5.627, 1.62, 7.614], [6.175, 0.134, 5.537], [5.908, 5.534, 12.464], [0.434, 5.36, 6.937], [0.163, 8.031, 6.244], [10.208, 8.529, 9.434], [2.922, 9.742, 10.821], [7.615, 3.626, 12.691], [10.404, 6.732, 12.408], [0.928, 6.899, 7.15], [2.892, 5.455, 8.727], [7.207, 5.324, 6.212], [8.124, 10.415, 13.406], [9.438, 9.808, 15.905], [1.294, 4.11, 10.456], [1.854, 8.544, 12.917], [10.175, 2.523, 16.891], [1.595, 0.167, 20.735], [10.339, 8.272, 22.745], [6.939, 6.629, 19.09], [7.172, 7.749, 17.363], [3.342, 1.584, 21.218], [2.08, 5.988, 13.663], [3.946, 1.915, 14.571], [6.843, 0.214, 22.69], [8.291, 8.965, 18.467], [10.34, 6.832, 21.222], [5.63, 9.03, 17.82], [6.75, 0.302, 14.236], [8.763, 5.048, 18.68], [5.09, 7.947, 20.931], [4.095, 8.911, 15.537], [1.663, 0.396, 18.435], [2.925, 4.405, 17.216], [5.091, 9.42, 22.32], [8.602, 5.418, 20.736], [3.341, 0.214, 22.691], [8.588, 7.944, 20.934], [4.25, 3.333, 15.972], [3.121, 9.51, 18.223], [0.103, 4.099, 18.102], [6.837, 8.273, 22.748], [5.091, 2.698, 20.928], [6.843, 5.463, 22.69], [5.092, 4.17, 22.319], [1.666, 5.56, 18.352], [0.309, 9.343, 16.696], [10.344, 5.463, 22.695], [3.342, 5.465, 22.693], [3.342, 8.274, 22.746], [8.602, 0.167, 20.736], [1.594, 5.417, 20.736], [10.344, 0.212, 22.693], [7.994, 4.394, 15.484], [5.399, 3.53, 17.66], [8.592, 2.695, 20.933], [3.468, 6.461, 19.028], [10.287, 1.213, 19.032], [8.209, 3.242, 17.416], [1.591, 7.945, 20.935], [6.228, 3.612, 15.173], [3.809, 7.901, 17.141], [3.34, 6.834, 21.22], [6.839, 6.834, 21.222], [1.592, 9.42, 22.321], [5.363, 6.547, 17.023], [6.978, 4.153, 19.304], [9.475, 10.42, 14.413], [5.096, 0.171, 20.735], [10.343, 3.023, 22.743], [8.592, 9.418, 22.32], [6.84, 3.024, 22.744], [1.594, 2.695, 20.931], [1.594, 4.169, 22.32], [8.466, 0.319, 18.689], [3.344, 3.023, 22.745], [8.331, 8.585, 15.851], [5.313, 5.28, 18.655], [6.841, 1.585, 21.22], [10.325, 6.42, 19.067], [6.738, 1.366, 18.946], [8.595, 4.169, 22.32], [4.864, 0.283, 18.477], [4.847, 1.119, 16.72], [4.874, 0.137, 14.836], [10.343, 1.582, 21.219], [5.093, 5.42, 20.734], [3.787, 10.314, 13.143], [5.549, 3.616, 13.286], [1.128, 2.954, 11.738], [5.358, 6.929, 11.813], [0.277, 7.568, 14.78], [8.111, 5.817, 13.9], [3.253, 1.427, 19.098], [0.822, 7.958, 16.169], [10.282, 5.133, 11.288], [8.177, 5.88, 16.882], [8.985, 7.622, 13.781], [6.802, 3.013, 18.245], [9.664, 3.401, 15.243], [1.411, 1.549, 16.902], [2.183, 3.366, 12.852], [1.862, 7.115, 16.99], [3.154, 1.655, 12.737]]}, "structure_after_r2SCAN": {"cell_angstrom": [10.5, 10.5, 28.0], "elements": "O O O O O Si Si O Si Si Si Si O O O O O O Si O O O Si O Si Si O Si Si O O O O O O Si O O O O Si O O O O Si Si Si O O O Si Si Si O O O O O O O Si O O O Si O O Si Si O O Hf O O O Hf Hf O O O O Hf O O Hf O O Hf O Hf O O O Hf O O O O O Hf Hf O O O O O O O Hf O O O O O O O Hf Hf Hf Hf O O O O O Hf O O Hf Hf O O Hf Hf O O Hf Hf O Hf Hf O O Mg Be Be O O O Be Mg O Mg Be O O O O Mg", "tags": "0001110111010010110000111011001110100011000101001010110000100111100011111221121121211121112222111222211222222112111211222111222222121121121112211111111111111111", "positions_angstrom": [[0.65, 7.372, 8.705], [7.923, 1.244, 8.934], [8.606, 9.774, 5.921], [9.341, 0.802, 16.637], [0.455, 9.49, 10.529], [7.69, 6.988, 10.07], [7.054, 9.508, 6.364], [8.329, 5.694, 11.032], [7.879, 2.838, 9.24], [7.604, 5.321, 12.448], [3.577, 5.791, 7.296], [1.268, 7.238, 13.345], [9.646, 9.429, 8.229], [1.666, 3.479, 5.369], [6.384, 7.483, 10.746], [0.365, 2.667, 7.467], [10.319, 3.439, 12.349], [3.54, 5.16, 11.454], [6.63, 6.561, 7.099], [2.725, 1.775, 6.991], [2.504, 6.864, 6.697], [7.392, 6.573, 8.544], [3.406, 9.065, 12.223], [1.612, 1.381, 11.459], [5.128, 2.432, 10.378], [6.426, 0.661, 8.671], [5.462, 0.868, 9.959], [8.96, 2.726, 11.947], [10.016, 9.482, 6.661], [9.395, 3.806, 5.596], [8.999, 3.086, 10.354], [8.995, 7.89, 10.15], [4.189, 4.502, 14.179], [0.58, 0.2, 6.478], [8.203, 9.007, 12.778], [1.262, 1.297, 7.48], [8.175, 3.65, 7.909], [7.003, 2.709, 5.67], [6.452, 3.276, 9.895], [3.824, 3.158, 9.709], [0.353, 3.848, 6.32], [1.536, 0.612, 8.909], [5.041, 6.431, 7.388], [4.929, 2.451, 11.96], [3.737, 4.37, 6.55], [3.072, 4.775, 13.022], [5.783, 1.675, 5.979], [3.136, 2.977, 5.985], [8.619, 1.203, 12.252], [4.432, 2.27, 5.252], [4.358, 7.821, 12.266], [7.929, 3.869, 6.323], [2.924, 4.488, 10.06], [1.644, 0.11, 10.446], [6.676, 9.743, 7.937], [6.801, 7.912, 6.194], [5.627, 1.62, 7.614], [6.175, 0.134, 5.537], [6.043, 5.581, 12.465], [0.434, 5.36, 6.937], [0.163, 8.031, 6.244], [10.244, 8.555, 9.433], [2.99, 9.747, 10.781], [7.747, 3.666, 12.638], [10.595, 6.781, 12.346], [0.928, 6.899, 7.15], [2.892, 5.455, 8.727], [7.207, 5.324, 6.212], [8.334, 10.476, 13.319], [9.74, 9.928, 15.769], [1.399, 4.102, 10.457], [2.007, 8.607, 12.937], [10.506, 2.665, 16.759], [1.952, 0.305, 20.614], [10.696, 8.41, 22.624], [7.288, 6.752, 18.979], [7.482, 7.875, 17.26], [3.699, 1.721, 21.097], [2.256, 6.012, 13.631], [4.093, 1.934, 14.558], [7.201, 0.351, 22.568], [8.592, 9.119, 18.361], [10.697, 6.97, 21.1], [5.926, 9.115, 17.765], [6.998, 0.422, 14.177], [9.086, 5.178, 18.558], [5.448, 8.084, 20.81], [4.408, 8.999, 15.457], [2.018, 0.564, 18.312], [3.246, 4.512, 17.177], [5.449, 9.558, 22.198], [8.96, 5.556, 20.614], [3.699, 0.352, 22.57], [8.946, 8.082, 20.812], [4.509, 3.361, 15.933], [3.438, 9.661, 18.109], [0.423, 4.25, 17.965], [7.195, 8.41, 22.626], [5.448, 2.836, 20.806], [7.2, 5.6, 22.569], [5.449, 4.307, 22.197], [1.991, 5.694, 18.246], [0.622, 9.465, 16.534], [10.702, 5.601, 22.574], [3.699, 5.602, 22.572], [3.7, 8.412, 22.624], [8.96, 0.304, 20.614], [1.951, 5.554, 20.614], [10.701, 0.35, 22.572], [8.23, 4.466, 15.406], [5.71, 3.623, 17.598], [8.949, 2.833, 20.812], [3.809, 6.605, 18.924], [10.64, 1.362, 18.905], [8.53, 3.347, 17.323], [1.948, 8.083, 20.813], [6.456, 3.68, 15.108], [4.119, 8.018, 17.068], [3.697, 6.972, 21.099], [7.196, 6.971, 21.1], [1.949, 9.557, 22.199], [5.686, 6.662, 16.919], [7.318, 4.28, 19.203], [9.727, 10.514, 14.267], [5.454, 0.308, 20.613], [10.701, 3.16, 22.621], [8.949, 9.556, 22.199], [7.197, 3.162, 22.623], [1.952, 2.833, 20.81], [1.951, 4.306, 22.199], [8.811, 0.461, 18.56], [3.701, 3.161, 22.623], [8.61, 8.726, 15.762], [5.645, 5.394, 18.536], [7.198, 1.723, 21.098], [10.649, 6.56, 18.954], [7.083, 1.498, 18.837], [8.952, 4.306, 22.198], [5.211, 0.395, 18.371], [5.206, 1.202, 16.615], [5.111, 0.216, 14.716], [10.7, 1.72, 21.097], [5.45, 5.557, 20.612], [3.981, 10.35, 13.063], [5.718, 3.643, 13.231], [1.233, 2.978, 11.726], [5.463, 6.948, 11.804], [0.463, 7.578, 14.744], [8.294, 5.87, 13.827], [3.614, 1.572, 18.98], [1.096, 8.049, 16.07], [10.416, 5.193, 11.215], [8.456, 5.986, 16.765], [9.184, 7.669, 13.692], [7.123, 3.127, 18.162], [9.932, 3.537, 15.138], [1.769, 1.722, 16.779], [2.279, 3.388, 12.855], [2.168, 7.242, 16.889], [3.235, 1.678, 12.754]]}, "run_times": ["melt and quench of 2 cells with the learned potential PET-MAD, 64 runs (160 atoms): 2,148 to 7,943 s each on 4 vCPUs (AMD EPYC, Intel Xeon).", "r²SCAN relaxation, 126 runs (160 atoms): 101 to 791 s each on 16 vCPUs (AMD EPYC, Intel Xeon).", "HSE06 single point, 4 runs (160 atoms): 426 to 880 s each on 16 vCPUs (AMD EPYC, Intel Xeon)."]}